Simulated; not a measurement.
{"formula": "CaZn4Ge3", "space_group": "P4/mmm", "property": "optical response and colour of a metal", "method": {"name": "r²SCAN", "program": "dft", "known_error": "In our tests on 21 metals, its reflectance near 633 nm missed the measured one by 4 percentage points in the median, but by 19 to 28 in copper, TiN and AuAl₂, and in an earlier test by 38 in VN."}, "notes": ["The spectrum is that of independent particles, without local fields or spin–orbit coupling. The free electrons' damping isn't calculated, but taken as 0.1 eV. The transitions between bands are smeared by 0.1 eV, and their lifetimes, which would smooth peaks and dips, are left out.", "A reflectance is a flat surface's at normal incidence, and the colour is that of its mirror reflection in daylight. They and ε are means over polarisations. The film is free-standing and has that mean ε, and the sunlight is AM1.5G. The sphere is far smaller than the wavelength, and a value for a range is a mean over photon energy. The dip is the lowest clear local minimum from 390 to 750 nm, and its place is only rough.", "The lowest plasmon is taken as the first energy at which ε₁ rises through zero with an ε₂ under 2, or under 5 if that zero is sharp. The strongest peak of energy loss can lie far higher. Over 8 eV ε₁ often grazes zero, so the plasmon can be many eV wide, and another zero could have counted. Its energy hasn't been tested against measurement."], "structure": {"cell": {"a": 4.308, "c": 8.021}, "sites": [["Ca", "1a", 0, 0, 0], ["Zn", "4i", 0, 0.5, 0.32], ["Ge", "1b", 0, 0, 0.5], ["Ge", "2h", 0.5, 0.5, 0.1539]], "relaxed_in": "r²SCAN", "starting_structure": "a calculated one from the Alexandria database"}, "values": {"unscreened_plasma_energy_of_free_electrons_eV": 3.2, "least_unscreened_plasma_energy_over_polarisations_eV": 2.9, "polarisation_of_plasmon_and_onset": "across c", "lowest_plasmon_eV": 14.22, "interband_onset_eV": null, "reflectance_percent": {"450 nm": 58, "550 nm": 53, "633 nm": 53, "650 nm": 53}, "permittivity_at_633_nm": {"ε1": 8.4, "ε2": 24}, "dip_in_reflectance": {"wavelength_nm": 600, "reflectance_percent": 52}, "interband_ε2": {"0.5 eV": 43, "0.75 eV": 23, "1 eV": 14, "1.25 eV": 17, "1.5 eV": 29, "2 eV": 24, "3 eV": 27, "5 eV": 6.4}, "colour_CIELAB": {"L*": 78, "a*": 1, "b*": -4, "C*": 4}, "sunlight_absorbed_by_an_opaque_piece_percent": 45, "daylight_through_a_10_nm_film_percent": 17, "width_of_hyperbolic_range_eV": 0.0, "absorption_of_a_small_sphere_in_water_um2_per_um3": {"400 to 700 nm": 8.8, "700 to 1350 nm": 3.6}, "mean_interband_ε2_from_800_to_2500_nm": 22}, "ground_state": {"method": "r²SCAN", "program": "dft", "energy_above_hull_meV_per_atom": 62, "magnetic_order": "none"}, "notes_on_the_results": {"notes": ["The free electrons' plasma energy is 3.20 eV (3.3 across c and 2.9 along c). The plasmon is given for light polarised across c, where the crystal conducts best. That polarisation's ε₁ first rises through zero at 0.92 eV, but with an ε₂ of 18 that is too damped to count as a plasmon. The lowest zero that is sharp, or has little loss, is the plasmon at 14.22 eV.", "Up to 8 eV, the mean ε₂ of the transitions between bands has a local peak of 34 at 1.6 eV. For light polarised across c, the ε₂ of the transitions between bands is already over 1 at 0.3 eV, the lowest energy that is looked at, so no onset is given. A clear window, in which it stays under 1 just above the plasmon, is looked for only where the plasmon lies under 5 eV.", "Between 0.5 and 5 eV, a small sphere of it in water absorbs with its most prominent peak at 0.93 eV, where its cross-section for each volume is 4.5 μm² per μm³ and ε is 0.91 + 18i for the polarisation that absorbs most. By 5 eV that cross-section has risen further, to 60. The sphere's plasmon needs ε₁ near −3.5 and a small ε₂.", "From 2.76 eV to 3.05 eV, ε₁ is negative for one polarisation and positive for another, and that is the widest of several such stretches. But to count as hyperbolic it has to be larger in size than ε₂ in both, and no such range is 0.05 eV wide. Within that stretch it comes nearest at 2.94 eV, where ε is −2.9 + 25i across c and 3.5 + 31i along c."]}, "run_times": {"this_property": ["r²SCAN single point with independent-particle optics (8 atoms, 384 k-points, 192-point k-mesh for the optics, 100 bands, k·p interpolation between the k-points): 53 s on 4 vCPUs (AMD EPYC)."]}}